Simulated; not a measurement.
{"formula": "Bi3ScCr2O12", "space_group": "C2/c", "property": "refractive index and optical absorption", "method": {"name": "r²SCAN by independent particles, moved to HSE06's gap, without excitons, local fields, phonons or spin–orbit coupling", "program": "dft", "known_error": "In our tests on 54 crystals with direct gaps over 1.2 eV, it missed the refractive index measured below the gap by 3% on average, while Abbe numbers were about a quarter too high, and absorption near the edge was often only half the measured."}, "notes": ["If p, d or f levels of Bi form a band edge, spin–orbit coupling mixes them, which can brighten a weak or forbidden transition, though not one that parity forbids, and can shrink the spread between polarisations.", "The chromate ion also absorbs light below this gap, by an excitation within the ion, so the gap is no edge of absorption. The onsets and the Abbe number are then too high, and the index too low.", "The onsets share the error of HSE06's gap. We have no test on chromates, and in our tests on 35 oxides of other early transition metals with wide gaps, HSE06 lay 1.0 eV above the measured edge of absorption on average.", "Coordinates of k are in the reciprocal axes of the conventional cell."], "structure": {"cell": {"a": 16.437, "b": 11.748, "c": 5.263, "beta": 102.79}, "sites": [["Bi", "4e", 0, 0.1692, 0.25], ["Bi", "8f", 0.1596, 0.3827, 0.4313], ["Sc", "4e", 0, 0.5855, 0.25], ["Cr", "8f", 0.1688, 0.1304, 0.9409], ["O", "8f", 0.0473, 0.3002, 0.5215], ["O", "8f", 0.0854, 0.4756, 0.0881], ["O", "8f", 0.0962, 0.0475, 0.7942], ["O", "8f", 0.1245, 0.2178, 0.1318], ["O", "8f", 0.2056, 0.2022, 0.7254], ["O", "8f", 0.2527, 0.4416, 0.8796]], "relaxed_in": "r²SCAN", "starting_structure": "a guess, made by putting other elements into another crystal's structure, and relaxing or resizing it with learned potentials"}, "values": {"refractive_index_at_long_wavelengths": 2.36, "electronic_permittivity": 5.57, "refractive_index_at_589_nm": 2.52, "refractive_index_at_589_nm_by_polarisation": {"along b": 2.44, "at 32° from c": 2.53, "at 19° from a": 2.57}, "birefringence_at_long_wavelengths": 0.091, "birefringence_at_589_nm": 0.127, "abbe_number": 9.5, "onset_of_direct_absorption_at_1_per_μm_eV": 3.02, "onset_above_band_gap_eV": 0.12, "onset_of_direct_absorption_at_10_per_μm_eV": 3.1, "direct_absorption_at_589_nm_per_μm": 0, "efficiency_of_an_ideal_solar_cell_0.5_μm_thick_by_direct_absorption_percent": 4.2}, "ground_state": {"method": "r²SCAN", "program": "dft", "energy_above_hull_meV_per_atom": 0, "magnetic_order": "none"}, "notes_on_the_results": {"notes": ["Every transition is moved up by 0.83 eV, which makes the least direct gap 3.02 eV, as in HSE06. The band gap in HSE06 is 2.90 eV, and without phonons nothing is absorbed between the two.", "The transition across r²SCAN's least direct gap, at a point near k = (0.8, 0, −0.4), is weak: its Kane energy 2|p|²/m is 0.71 eV, as a mean over polarisations. The first transition at that point whose mean Kane energy is 1 eV or more lies 1.96 eV higher. But absorption is strong just above that gap, so the transition across the least direct gap doesn't describe the edge.", "Some polarisation reaches 1 per μm at 3.02 eV, and at 3.21 eV all of them do, a spread of 0.20 eV. The first polarisation lies along c and the last along b, 90° apart.", "Up to 10 eV, the mean ε₂, smoothed by 0.1 eV, has peaks of 3.8 at 3.5 eV and 7.5 at 7.4 eV.", "Sunlight (AM1.5G) offers 2.5 mA/cm² above the band gap of 2.90 eV, of which a film 500 nm thick on a mirror, with no reflection at its front, absorbs 1.8 by direct transitions. With only the radiative loss of a perfect absorber with that gap, a film's efficiency would be 4.2%.", "The remaining notes are on the crystal's structure and ground state.", "Without spin–orbit coupling, a wide gap in r²SCAN of an oxide of Bi is typically within about 10% of the measured edge of absorption."]}, "run_times": {"this_property": ["HSE06 single point with band energies (36 atoms, 24 k-points, bands at 5 k-points): 51 s on 32 vCPUs (AMD EPYC).", "r²SCAN single point with independent-particle optics (36 atoms, 36 k-points, 293 bands, k·p interpolation between the k-points): 59 s on 16 vCPUs (AMD EPYC).", "r²SCAN single point with independent-particle optics (36 atoms, 36 k-points, 1 k-point for the optics, 81 empty bands): 31 s on 16 vCPUs (AMD EPYC).", "Together these used 51 vCPU-minutes."]}}